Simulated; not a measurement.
{"fragment": "Ti(HF)NF", "formula": "TiHNF2", "face": "TiN(100)", "about": "Part of a network of reactions for the thermal atomic layer deposition of TiN on itself. The slab was cut from the crystal at rev-vdW-DF2's lattice (a = 4.230 Å), and is 6.4 Å thick, with its lowest 50% of atoms held and N and Ti outermost. In rev-vdW-DF2 it had the lowest surface energy of 6 endings with the film's own formula, of 6 low-index faces that aren't polar, each in its smallest cell. In rev-vdW-DF2's tests of this slab with Cl, CO and an adatom, a finer k-mesh than the energies' moved an energy of adsorption by up to 0.03 eV (1.4%), a wider cell (where the site was the same) by 0.010 eV (0.5%), and more held layers by 0.12 eV (6.2%), where the percentages are of those energies' mean size. Its low work function can bring the program's warning of density in the vacuum, but 7.5 Å more vacuum moved the energies of NH₃, NH₂ and Br by under 0.001 eV (0.1% of their binding). Vibrations are taken on a rigid slab, so by the reduced mass the stretch of a bond to one of its N, other than H's, can be a quarter or more too low.", "method": "Plane-wave PAW DFT. rev-vdW-DF2 made the structures and vibrations, from starts that learned potentials proposed, and r²SCAN+rVV10, optB88-vdW and RPBE are single points on those structures. optB88-vdW is close kin to rev-vdW-DF2, so their agreement shows little, and RPBE has no dispersion, so it binds large fragments too weakly. A star marks what is adsorbed. Each fragment is alone in its cell on a clean face, where a film that grows is crowded and rough. Energies are electronic, with no zero-point energy unless they say so. The slab is Ti48N48, with its lowest 48 atoms held, in a cell of 1.07 nm² by 22.5 Å, with a dipole correction. Its k-mesh is 2×2 shifted for structures and 3×3 for energies, which are extrapolated from a Gaussian smearing of 0.2 eV. Each energy had a search for lower electronic states. rev-vdW-DF2's also tested for a magnet, and the other methods have spin only where it found one. Free molecules and solids were relaxed in rev-vdW-DF2 too, in cells and meshes of their own, and each method has one cutoff for them and the slab. Atoms count as bonded within 1.22 times the sum of their covalent radii plus 0.1 Å, and hollows of different stacking aren't told apart. Wavenumbers are with the slab held still, so by the reduced mass the stretch of a bond to one of its atoms is too low, by up to about half where that atom is much the lighter.", "search": "The learned potential PET-MAD relaxed 112 starts, which were made by docking it at random sites. It then tried 64 changes to the lowest. Another learned potential relaxed 144 more starts. DFT relaxed 4 of the proposed structures.", "known_errors": ["Against 9 binding energies of H, O and small molecules on Ru, Rh and Ir, derived from measurements, the mean absolute error was 0.33 eV (29% of the mean size) in rev-vdW-DF2, 0.49 (43%) in r²SCAN+rVV10, 0.33 (29%) in optB88-vdW and 0.29 (25%) in RPBE. In rev-vdW-DF2, all of them were too strong. RPBE's error is mostly that of NH₃ and two alkanes, which it binds too weakly or not at all. In rev-vdW-DF2, 7 differences between them of over 0.2 eV (0.61 on average) were 25% off, and 100% had the right sign. So rev-vdW-DF2 missed our pass mark (0.2 eV and 25%, with differences under 50% off and 85% right in sign). Trends between faces are barely tested. No measured case had a halogen, a precursor or a large ligand, or was on Mo or a compound.", "In all 26 whole reactions that were checked against tabulated enthalpies (of metal halides, carbonyls and RuO₄), all four methods put the way from the gaseous precursor to the film too far uphill, by a mean 1.6 to 1.9 eV a molecule (47% to 57% of the mean size). Their spread doesn't show this error, and how it's shared among the steps is unknown.", "A random 75 early fragments were searched again, about three times as hard and from another seed. In rev-vdW-DF2 that found a state over 0.1 eV lower (3% of a mean formation energy) in 6 of them, by at most 0.8 eV. The larger ones among them had had about 50 to 65 starts on PET-MAD, where later ones have 112."], "first_starts_that_became_something_else_on_PET-MAD": {"TiNF2* + H*": 74, "Ti(NH)F2*": 30, "TiNF* + HF*": 1}, "formation_energy_eV": {"reaction": "Ti(solid) + 2 HF(g) + NH3(g) → Ti(HF)NF* + 2 H2(g)", "rev-vdW-DF2": -2.2, "r²SCAN+rVV10": -2.65, "optB88-vdW": -2.55, "RPBE": -1.31, "range": "1.34 eV, 62% of their mean size (0.45 eV without RPBE)", "signs": "agree"}, "in_rev-vdW-DF2": {"bonded": "Ti to 1 N and 4 Ti; F to 1 Ti; N to 1 Ti", "bonds_to_the_slab_Å": {"Ti1–N(s)": [1.97], "Ti1–Ti(s)": [2.76, 2.91, 3.08, 3.2], "F4–Ti(s)": [2.16], "N5–Ti(s)": [1.84]}, "own_bonds_Å": {"Ti1–F2": 2.18, "F2–H3": 1.01, "Ti1–F4": 2.21, "Ti1–N5": 1.77}, "bader_charge_e": -0.55, "bader_charges_e": {"Ti1": 1.5, "F2": -0.74, "H3": 0.71, "F4": -0.79, "N5": -1.23}, "work_function_eV": {"clean": 3.17, "with_it": 3.93}, "d_band_centre_of_the_bonded_atoms_when_clean_eV": 0.79, "moment_of_the_cell_μB": 0.71, "largest_move_of_a_slab_atom_Å": 0.41, "wavenumbers_cm-1": "40 87 106 141 174 201 210 243 363 442 602 772 893 1072 2586", "poses_and_their_eV_above_it_on_the_structures_mesh": [["Ti to 1 N and 4 Ti; F to 1 Ti; N to 1 Ti", 0.0], ["Ti to 1 N and 4 Ti; F to 1 Ti; N to 1 Ti", 0.03]], "structure_Å": "Ti1 0.00 0.00 1.99; F2 0.83 1.06 3.70; H3 1.68 0.84 3.21; F4 2.20 0.14 2.09; N5 -1.68 -0.56 2.05; Ti(s) -0.34 1.98 -0.11; Ti(s) 2.28 0.24 -0.07; Ti(s) -2.04 -0.62 0.25; Ti(s) 0.52 -2.34 -0.13; N(s) 0.11 -0.18 0.03"}, "doubts": ["Some of these results are doubtful; see the notes after them."], "notes_on_the_results": {"doubts": ["In DFT 1 of its 4 starts didn't stay whole, and the lowest of those became TiHNF2*, so this minimum may be a high and short-lived one, whose energy is no guide to how strongly the face binds it."]}, "run_times": ["a search for a fragment's poses with the learned potential PET-MAD (101 atoms): 787 s on 16 vCPUs (Intel Xeon).", "relaxations with a learned potential, and not DFT (101 atoms): 25 s on one shared H100.", "rev-vdW-DF2 relaxation of a slab, 5 runs (96 to 101 atoms): 72 to 627 s each on 16 vCPUs (AMD EPYC, Intel Xeon).", "rev-vdW-DF2 single point on a slab, with a search for lower electronic states, 2 runs (96 atoms): 50 to 317 s each on 16 vCPUs (AMD EPYC, Intel Xeon).", "r²SCAN+rVV10 single point on a slab, with a search for lower electronic states (96 atoms): 131 s on 16 vCPUs (AMD EPYC).", "optB88-vdW single point on a slab, with a search for lower electronic states (96 atoms): 105 s on 16 vCPUs (Intel Xeon).", "RPBE single point on a slab, with a search for lower electronic states (96 atoms): 47 s on 16 vCPUs (Intel Xeon).", "rev-vdW-DF2 single point on a slab, with a search for lower electronic states (101 atoms): 333 s on 32 vCPUs (Intel Xeon).", "rev-vdW-DF2 force constants of an adsorbate by finite differences in the DFT code (101 atoms): 2,131 s on 16 vCPUs (Intel Xeon).", "r²SCAN+rVV10 single point on a slab, with a search for lower electronic states (101 atoms): 900 s on 32 vCPUs (Intel Xeon).", "optB88-vdW single point on a slab, with a search for lower electronic states (101 atoms): 343 s on 32 vCPUs (Intel Xeon).", "RPBE single point on a slab, with a search for lower electronic states (101 atoms): 248 s on 32 vCPUs (Intel Xeon)."]}